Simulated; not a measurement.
{"formula": "CoRu3", "space_group": "Pmmn", "property": "orbital make-up of the electronic states", "method": {"name": "r²SCAN, with Löwdin's projections of the states", "program": "our DFT code", "known_error": "In our tests on 61 crystals, our DFT code and VASP agreed within 0.05 eV on a centre and 1 point on a share nine times in ten, but another choice of orbitals often changes a share by 10 to 60% of itself, and typically moves a centre by 0.1 eV, or by 0.3 for an early metal's d and 0.7 for a metal's p."}, "notes": ["Our DFT code projects the states on free atoms' orbitals, made orthogonal by Löwdin's method, and our own script averages over energy, so counts and shares are approximate.", "A shell's centre is the mean energy of the middle 80% of its filled states, over all its element's atoms, and its marks are the means around their 10% and 90% points. Its count includes its share of the bonds, so a formally empty shell has one too.", "Energies are from the Fermi level, and states are counted down to −12 eV. A shell may have gaps between its marks, so its centre is a mean and needn't be a level. Weight in a distant band can pull a mark far out, and the centre too.", "Densities of states are of both spins, and are converged to about 5%, except beside narrow peaks and in dips. Those at the Fermi level are averaged over about 0.1 eV, so beside a steep edge they take in its tail.", "The rest of the states lies in shells that aren't named, such as most elements' outer s, or in no orbital, as between the atoms. Most metals' empty p shells aren't projected on, so their neighbours' counts and shares take in part of that weight.", "The remaining notes are on the crystal's structure and ground state.", "r²SCAN puts the magnetic metals Cr, Fe and Co too low in energy beside many of their compounds, so one that has been made can seem unstable, most of all where that element is among its competing phases.", "r²SCAN can give a metal moments that are too large, or that the real one lacks, and can choose the wrong order."], "structure": {"origin_choice": 2, "cell": {"a": 4.189, "b": 5.3, "c": 4.617}, "sites": [["Co", "2a", 0.25, 0.25, 0.1615], ["Ru", "2b", 0.25, 0.75, 0.1577], ["Ru", "4e", 0.25, 0.5028, 0.6694]], "relaxed_in": "r²SCAN", "starting_structure": "a calculated one from the Alexandria database"}, "values": {"filled_shells": {"Co 3d": {"electrons_per_atom": 7.7, "centre_eV": -2.51, "lower_mark_eV": -4.9, "upper_mark_eV": -0.7}, "Ru 4d": {"electrons_per_atom": 7.2, "centre_eV": -3.36, "lower_mark_eV": -5.7, "upper_mark_eV": -0.9}}, "states_at_the_fermi_level_per_eV_per_atom": 0.91, "mean_states_per_eV_per_atom_in_ranges_from_the_fermi_level": {"−1.5 to 0 eV": 1.07, "−0.3 to 0 eV": 0.9, "0 to 0.3 eV": 0.98, "0 to 1.5 eV": 1.27}, "shares_at_the_fermi_level_percent": {"Ru 4d": 70, "Co 3d": 24, "the rest": 6}, "states_at_the_fermi_level_per_eV_per_atom_of_its_element": {"Co 3d": 0.87, "Ru 4d": 0.85}}, "ground_state": {"method": "r²SCAN", "program": "our DFT code", "energy_above_hull_meV_per_atom": 123, "magnetic_order": "antiferromagnetic"}, "notes_on_the_results": {"notes": ["Within 1.5 eV of the Fermi level the density of states, per eV and atom and averaged over about 0.1 eV, is highest (1.67) at +1.00 eV. Within 1.5 eV of the Fermi level it is lowest (0.86) at −0.45 eV."]}, "run_times": {"this_property": ["Our DFT code, r²SCAN single point with density of states (16 atoms, 288 k-points, 1,400-point k-mesh for the density of states, spin-polarised): 2.0 min on 16 vCPUs (AMD EPYC)."]}}